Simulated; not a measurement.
{"series": "Binding of CH₄N₂S, to give M(I) with 1 × thiourea, at a net charge of +1", "what_changes": "the element M", "about": "These values are gathered from the members' own records, and the series may have further members that aren't given here. A pair of members is compared in the methods that have both. The methods disagree on it if two put it in opposite orders, each by more than any stated margin, and it's otherwise too close to tell if one is within that margin. Signs are counted likewise. A percentage is null where the mean size is within the margin. Agreement between methods doesn't show that they're right.", "quantities": [{"quantity": "log₁₀ K of binding, with 12 outer waters", "methods_and_checks": ["Single points in def2-TZVPD and SMD water, with any CCSD(T) in a local approximation (DLPNO) and near its basis limit, on B3LYP-D4's structures and vibrations of the lowest forms that a learned potential proposed, at 25 °C. Any CCSD(T) has ωB97M-V's outer waters. All methods share their arrangements, which scatter by about 6 kJ/mol a solute, so small differences between members may be chance. Against 553 binding constants that were measured, or follow from measured constants, ωB97M-V's values with 12 outer waters were 2.5 powers of ten off on average (50% of their mean size), with a mean error of +1.8. The other methods' average misses were: PBE0-D3(BJ) 3.3, r²SCAN-D4 2.9, CCSD(T) 2.5 (on 131). Between like-charged cases that differ only in the ion or the ligand, the 2741 changes were off by 67% of their measured mean size, and 92% of the 1754 of a power of ten or more had the right sign. Within one oxidation state, the 2708 changes were off by 67% of their measured mean size, and 92% of the 1736 of a power of ten or more had the right sign. The check of ωB97M-V, whose marks were 2 powers of ten, 50% and 85%, was missed."], "members": [{"member": "Cu", "note": "[Cu(H₂O)₄]⁺ + CH₄N₂S ⇌ [Cu(CH₄N₂S)(H₂O)₃]⁺ + H₂O. Its record lists a doubt.", "ωB97M-V": 7.3, "PBE0-D3(BJ)": 8.3, "r²SCAN-D4": 10.1, "CCSD(T)": 8.0}, {"member": "Au", "note": "[Au(H₂O)₂]⁺ + CH₄N₂S ⇌ [Au(CH₄N₂S)(H₂O)]⁺ + H₂O. Its record lists a doubt.", "ωB97M-V": 14.9, "PBE0-D3(BJ)": 14.8, "r²SCAN-D4": 14.9, "CCSD(T)": 16.4}], "agreement": {"margin": 0.5, "all methods": {"on_each_member's_sign": {"agree": 2, "disagree": 0}, "on_each_pair's_order": {"agree": 1, "disagree": 0}}, "PBE0-D3(BJ) against ωB97M-V": {"on_each_member's_sign": {"agree": 2, "disagree": 0}, "on_each_pair's_order": {"agree": 1, "disagree": 0}, "mean_difference": 0.45, "mean_absolute_difference_as_percent_of_the_mean_size": 5.0, "mean_absolute_difference_in_changes_between_members_as_percent_of_their_mean_size": 14.5}, "r²SCAN-D4 against ωB97M-V": {"on_each_member's_sign": {"agree": 2, "disagree": 0}, "on_each_pair's_order": {"agree": 1, "disagree": 0}, "mean_difference": 1.4, "mean_absolute_difference_as_percent_of_the_mean_size": 12.6, "mean_absolute_difference_in_changes_between_members_as_percent_of_their_mean_size": 36.8}, "CCSD(T) against ωB97M-V": {"on_each_member's_sign": {"agree": 2, "disagree": 0}, "on_each_pair's_order": {"agree": 1, "disagree": 0}, "mean_difference": 1.1, "mean_absolute_difference_as_percent_of_the_mean_size": 9.9, "mean_absolute_difference_in_changes_between_members_as_percent_of_their_mean_size": 10.5}}}, {"quantity": "log₁₀ K of binding, with no outer waters", "methods_and_checks": ["Single points in def2-TZVPD and SMD water, with any CCSD(T) in a local approximation (DLPNO) and near its basis limit, on B3LYP-D4's structures and vibrations of the lowest forms that a learned potential proposed, at 25 °C. Each species' form was chosen by ωB97M-V, allowing for outer waters, and so needn't be its lowest without them, or in another method. Against 553 binding constants that were measured, or follow from measured constants, ωB97M-V's values with no outer waters were 9.3 powers of ten off on average (185% of their mean size), with a mean error of +9.3. The other methods' average misses were: PBE0-D3(BJ) 10.0, r²SCAN-D4 10.1, LC-ωPBE-D3(BJ) 10.4, CCSD(T) 9.1 (on 188). Between like-charged cases that differ only in the ion or the ligand, the 2741 changes were off by 121% of their measured mean size, and 93% of the 1754 of a power of ten or more had the right sign. Within one oxidation state, the 2708 changes were off by 120% of their measured mean size, and 93% of the 1736 of a power of ten or more had the right sign. The check of ωB97M-V, whose marks were 2 powers of ten, 50% and 85%, was missed."], "members": [{"member": "Cu", "note": "[Cu(H₂O)₄]⁺ + CH₄N₂S ⇌ [Cu(CH₄N₂S)(H₂O)₃]⁺ + H₂O. Its record lists a doubt.", "ωB97M-V": 7.5, "PBE0-D3(BJ)": 9.1, "r²SCAN-D4": 10.8, "LC-ωPBE-D3(BJ)": 9.5, "CCSD(T)": 8.2}, {"member": "Au", "note": "[Au(H₂O)₂]⁺ + CH₄N₂S ⇌ [Au(CH₄N₂S)(H₂O)]⁺ + H₂O. Its record lists a doubt.", "ωB97M-V": 17.8, "PBE0-D3(BJ)": 20.2, "r²SCAN-D4": 20.3, "LC-ωPBE-D3(BJ)": 19.1, "CCSD(T)": 19.3}], "agreement": {"margin": 0.5, "all methods": {"on_each_member's_sign": {"agree": 2, "disagree": 0}, "on_each_pair's_order": {"agree": 1, "disagree": 0}}, "PBE0-D3(BJ) against ωB97M-V": {"on_each_member's_sign": {"agree": 2, "disagree": 0}, "on_each_pair's_order": {"agree": 1, "disagree": 0}, "mean_difference": 2.0, "mean_absolute_difference_as_percent_of_the_mean_size": 15.8, "mean_absolute_difference_in_changes_between_members_as_percent_of_their_mean_size": 7.8}, "r²SCAN-D4 against ωB97M-V": {"on_each_member's_sign": {"agree": 2, "disagree": 0}, "on_each_pair's_order": {"agree": 1, "disagree": 0}, "mean_difference": 2.9, "mean_absolute_difference_as_percent_of_the_mean_size": 22.9, "mean_absolute_difference_in_changes_between_members_as_percent_of_their_mean_size": 7.8}, "LC-ωPBE-D3(BJ) against ωB97M-V": {"on_each_member's_sign": {"agree": 2, "disagree": 0}, "on_each_pair's_order": {"agree": 1, "disagree": 0}, "mean_difference": 1.65, "mean_absolute_difference_as_percent_of_the_mean_size": 13.0, "mean_absolute_difference_in_changes_between_members_as_percent_of_their_mean_size": 6.8}, "CCSD(T) against ωB97M-V": {"on_each_member's_sign": {"agree": 2, "disagree": 0}, "on_each_pair's_order": {"agree": 1, "disagree": 0}, "mean_difference": 1.1, "mean_absolute_difference_as_percent_of_the_mean_size": 8.7, "mean_absolute_difference_in_changes_between_members_as_percent_of_their_mean_size": 7.8}}}, {"quantity": "the product's shortest bond from the centre to that ligand, in Å", "methods_and_checks": ["B3LYP-D4 in C-PCM water, with no outer waters. Each species' form was chosen by ωB97M-V, allowing for outer waters, and so needn't be its lowest without them, or in another method."], "members": [{"member": "Cu", "note": "In [Cu(CH₄N₂S)(H₂O)₃]⁺.", "B3LYP-D4": 2.225}, {"member": "Au", "note": "In [Au(CH₄N₂S)(H₂O)]⁺.", "B3LYP-D4": 2.279}]}]}